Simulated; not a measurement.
{"formula": "La3Co4Al2", "space_group": "C2/m", "property": "relaxed structure and formation energy", "method": {"name": "r²SCAN", "program": "dft", "known_error": "On magnetic metals in our tests, it missed measured formation enthalpies by 0.08 eV per atom and volumes by 2% on average. Its competing phases and elements may have used any of our builds. Put on one zero, their energies agreed within 0.13 meV per atom in nine of ten, but about one magnetic run in fifty ended in another state."}, "notes": ["A learned potential took the relaxation's first steps, and DFT finished it. No distortion of lower symmetry was looked for, except any that an order of spins or orbitals brings, so the crystal may be unstable against one.", "The hull is built from a list of measured and predicted phases of these elements, in the same method. Most of those were relaxed by a learned potential and then loosely by DFT, which in a few left the potential's cell as it was.", "In our tests the cohesive energies of 22 transition metals missed by 0.4 eV per atom on average, and a compound carries its elements' errors in proportion.", "The states at the Fermi level are averaged over about 0.1 eV.", "A label such as La1 counts that element's sites, in the structure's order.", "The formation energy is relative to double hcp La, ferromagnetic fcc Co (lower in r²SCAN than its usual form) and fcc Al.", "Our list of phases has no other structure of this formula, so none was compared.", "r²SCAN puts the magnetic metals Cr, Fe and Co too low in energy beside many of their compounds, so one that has been made can seem unstable, most of all where that element is among its competing phases. In our tests, the formation energies of CoSb, Co₂P, Zr₂Co, HfCo₂, FeGe, FeSi and Cr₃Si lay about 0.1 to 0.2 eV per atom above measured ones, but those of Pt's alloys with Cr or Fe (CrPt₃, FePt, FePt₃ and Fe₃Pt) lay about as far below.", "r²SCAN can give a metal moments that are too large, or that the real one lacks, and can choose the wrong order."], "caution": "Some of these results are doubtful; see the notes after them.", "values": {"formation_energy_eV_per_atom": -0.174, "energy_above_hull_meV_per_atom": 100, "cohesive_energy_eV_per_atom": 4.38, "band_gap_eV": 0.0, "states_at_fermi_level_per_eV_per_atom": 0.63, "unenhanced_sommerfeld_coefficient_mJ_per_K2_per_mol_of_atoms": 1.5, "density_g_per_cm3": 6.35, "volume_Å3_per_atom": 20.51, "magnetic_order": "ferromagnetic", "kind_of_order_is_decided_in_this_method": false, "net_moment_μB_per_formula_unit": 5.41, "dimensions_of_bonding": 3, "is_polar": false, "nearest_neighbours_Å": {"Co–Al": 2.44, "Co–Co": 2.45, "La–Co": 2.74}, "neighbours": {"La1": "8 Co (2 at 2.74, 2 at 3.29 and 4 at 3.52 Å, the nearest two 180° apart), 6 Al (4 at 3.54 and 2 at 3.62 Å) and 4 La at 3.80 Å", "La2": "6 Co at 3.06 to 3.20 Å, 4 Al (1 at 3.20, 1 at 3.22 and 2 at 3.52 Å) and 5 La (2 at 3.61, 1 at 3.70 and 2 at 3.80 Å)", "Co1": "2 Co at 2.45 and 2.58 Å, 2 Al at 2.56 Å and 6 La at 3.06 to 3.29 Å", "Co2": "3 Al (1 at 2.44 and 2 at 2.45 Å), 3 Co (2 at 2.49 and 1 at 2.58 Å) and 4 La (1 at 2.74, 1 at 3.15 and 2 at 3.52 Å)", "Al": "5 Co (1 at 2.44, 2 at 2.45 and 2 at 2.56 Å) and 7 La at 3.20 to 3.62 Å [distorted icosahedron]"}, "lowest_mixture_of_other_formulas": [{"formula": "CoAl", "space_group": "Pm-3m", "share_of_atoms": 0.444, "formation_energy_eV_per_atom": -0.537, "structure_is_from": "the Materials Project"}, {"formula": "LaCo", "space_group": "P6_3/mmc", "share_of_atoms": 0.37, "formation_energy_eV_per_atom": -0.07, "structure_is_from": "our own calculations"}, {"formula": "La4Co", "space_group": "I4_1/amd", "share_of_atoms": 0.185, "formation_energy_eV_per_atom": -0.05, "structure_is_from": "Alexandria"}], "energy_above_that_mixture_meV_per_atom": 100}, "structure": {"cell": {"a": 10.771, "b": 4.281, "c": 8.2, "beta": 102.43}, "sites": [["La", "2a", 0, 0, 0], ["La", "4i", 0.372, 0, 0.6185], ["Co", "4i", 0.0777, 0, 0.6331], ["Co", "4i", 0.2343, 0, 0.9204], ["Al", "4i", 0.3302, 0, 0.2178]], "relaxed_in": "r²SCAN", "before_relaxation": {"source": "a calculated one from the Open Quantum Materials Database", "space_group": "C2/m", "cell": {"a": 10.17, "b": 4.148, "c": 8.342, "beta": 97.8}, "sites": [["La", "2a", 0, 0, 0], ["La", "4i", 0.3742, 0, 0.6204], ["Co", "4i", 0.0875, 0, 0.6408], ["Co", "4i", 0.2554, 0, 0.9173], ["Al", "4i", 0.3231, 0, 0.2143]]}}, "notes_on_the_results": {"notes": ["The magnetic order is undecided, since the lowest states are too close to rank with confidence."]}, "run_times": {"relaxation_and_ground_state": ["The learned potential PET-OMat, first guess at the structure, which DFT may not use (9 atoms): 8 s on 4 vCPUs (AMD EPYC).", "r²SCAN single point, 2 runs (9 atoms): 13 s (240 k-points, light settings) and 15 s (60 k-points, spin-polarised) on 4 vCPUs (AMD EPYC).", "r²SCAN single point, 29 runs (spin-polarised): from 10 s (9 atoms, 240 k-points, light settings) to 2.1 min (18 atoms, 240 k-points) on 16 vCPUs (AMD EPYC), summing to 11 min.", "r²SCAN relaxation (9 atoms, 243 k-points, spin-polarised, 12 steps): 3.8 min on 16 vCPUs (AMD EPYC).", "r²SCAN relaxation, 6 runs (spin-polarised): from 17 s (9 atoms, 200 k-points, 3 steps) to 3.5 min (36 atoms, 60 k-points, 11 steps) on 16 vCPUs (AMD EPYC), summing to 8.9 min.", "r²SCAN single point (9 atoms, 240 k-points, spin-polarised, light settings): 4.0 min on 16 vCPUs (AMD EPYC).", "r²SCAN single point with band energies (9 atoms, 480 k-points, bands at 353 k-points, spin-polarised): 24 s on 16 vCPUs (AMD EPYC).", "Together these used 7.7 vCPU-hours."]}}